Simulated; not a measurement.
{"formula": "LaAgZn2", "space_group": "Pnma", "property": "optical response and colour of a metal", "method": {"name": "r²SCAN", "program": "dft", "known_error": "In our tests on 21 metals, its reflectance near 633 nm missed the measured one by 4 percentage points in the median, but by 19 to 28 in copper, TiN and AuAl₂, and in an earlier test by 38 in VN."}, "notes": ["The spectrum is that of independent particles, without local fields or spin–orbit coupling. The free electrons' damping isn't calculated, but taken as 0.1 eV. The transitions between bands are smeared by 0.1 eV, and their lifetimes, which would smooth peaks and dips, are left out.", "A reflectance is a flat surface's at normal incidence, and the colour is that of its mirror reflection in daylight. They and ε are means over polarisations. The film is free-standing and has that mean ε, and the sunlight is AM1.5G. The sphere is far smaller than the wavelength, and a value for a range is a mean over photon energy.", "r²SCAN puts the filled d bands of Ag too high, so any transitions from them begin too low, in a true metal by some tenths of an eV. r²SCAN misplaces the f levels of La, so the transitions from or to them are unreliable.", "The lowest plasmon is taken as the first energy at which ε₁ rises through zero with an ε₂ under 2, or under 5 if that zero is sharp. The strongest peak of energy loss can lie far higher. Over 8 eV ε₁ often grazes zero, so the plasmon can be many eV wide, and another zero could have counted. Its energy hasn't been tested against measurement."], "caution": "The crystal's structure or ground state is in some doubt; see the notes after the results.", "structure": {"cell": {"a": 7.088, "b": 4.538, "c": 10.366}, "sites": [["La", "4c", 0.2142, 0.25, 0.1662], ["Ag", "4c", 0.4693, 0.25, 0.9007], ["Zn", "4c", 0.0934, 0.25, 0.8581], ["Zn", "4c", 0.2949, 0.25, 0.4591]], "relaxed_in": "r²SCAN", "starting_structure": "a guess, made by putting other elements into another crystal's structure, and relaxing or resizing it with learned potentials"}, "values": {"unscreened_plasma_energy_of_free_electrons_eV": 2.99, "least_unscreened_plasma_energy_over_polarisations_eV": 2.75, "polarisation_of_plasmon_and_onset": "along b", "lowest_plasmon_eV": 11.86, "interband_onset_eV": null, "reflectance_percent": {"450 nm": 60, "550 nm": 61, "633 nm": 59, "650 nm": 60}, "permittivity_at_633_nm": {"ε1": -5.5, "ε2": 20}, "interband_ε2": {"0.5 eV": 96, "0.75 eV": 69, "1 eV": 38, "1.25 eV": 23, "1.5 eV": 20, "2 eV": 20, "3 eV": 8.5, "5 eV": 5.9}, "plasmonic_quality_−ε1/ε2_at_633_nm": 0.27, "colour_CIELAB": {"L*": 82, "a*": -2, "b*": 1, "C*": 2}, "sunlight_absorbed_by_an_opaque_piece_percent": 36, "daylight_through_a_10_nm_film_percent": 23, "width_of_hyperbolic_range_eV": 0.0, "absorption_of_a_small_sphere_in_water_um2_per_um3": {"400 to 700 nm": 19, "700 to 1350 nm": 5.6}, "mean_interband_ε2_from_800_to_2500_nm": 45}, "ground_state": {"method": "r²SCAN", "program": "dft", "energy_above_hull_meV_per_atom": 10, "magnetic_order": "none"}, "notes_on_the_results": {"notes": ["The free electrons' plasma energy is 2.99 eV (2.8 along a, 3.3 along b and 2.9 along c). The plasmon is given for light polarised along b, where the crystal conducts best. That polarisation's ε₁ first rises through zero at 3.76 eV, but with an ε₂ of 5.9 that is too damped to count as a plasmon. The lowest zero that is sharp, or has little loss, is the plasmon at 11.86 eV.", "For light polarised along b, the ε₂ of the transitions between bands is already over 1 at 0.3 eV, the lowest energy that is looked at, so no onset is given. A clear window, in which it stays under 1 just above the plasmon, is looked for only where the plasmon lies under 5 eV.", "At 633 nm, depending on the polarisation, it reflects 63% along a, 57% along b and 58% along c, a contrast of 7 points by the unrounded values.", "The absorption of a small sphere of it in water has no strong, clear peak between 0.5 and 5 eV, but rises to 69 μm² per μm³ by 5 eV. The sphere's plasmon needs ε₁ near −3.5 and a small ε₂.", "From 3.77 eV to 4.41 eV, ε₁ is negative for one polarisation and positive for another, and that is the widest of several such stretches. But to count as hyperbolic it has to be larger in size than ε₂ in both, and no such range is 0.05 eV wide. Within that stretch it comes nearest at 4.20 eV, where ε is −3.1 + 5.1i along a, 2.2 + 7.9i along b and −2.0 + 4.2i along c.", "The remaining notes are on the crystal's structure and ground state.", "Learned potentials relaxed some other structures of this formula and put them higher, and DFT didn't calculate them, so one may still be lower."]}, "run_times": {"this_property": ["r²SCAN single point with independent-particle optics (16 atoms, 168 k-points, 84-point k-mesh for the optics, 253 bands, k·p interpolation between the k-points): 2.8 min on 4 vCPUs (AMD EPYC)."]}}